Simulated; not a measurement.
{"formula": "BaMg5Bi4", "space_group": "P-3m1", "property": "point defect", "of": {"defect": "interstitial Ba"}, "method": {"name": "HSE06 supercell at one k-point, with the atoms held where r²SCAN+rVV10 left them after a search in PBEsol, and corrected for its size", "program": "VASP 6.6.1, with our DFT code for the band gap and the permittivities, and pydefect 0.10.1 for the correction"}, "notes": ["Charges from +2 to 0 were calculated, in a supercell of 60 atoms whose images lie 9.5 Å apart. There, at one mean-value k-point, away from Γ, VASP relaxed seven defect structures with PBEsol, and then, with r²SCAN+rVV10, the best at each charge that the defect held. A relaxation stops, often at its first step in the second functional, once it is predicted to gain under 4 meV more in the first or 8 meV in the second, and that gain is counted. One that runs out of steps may have up to 50 meV left. The size correction (after Kumagai and Oba) uses a static permittivity of 23 to 24 by axis.", "Only its likeliest places were calculated, so a lower one may have been missed. Only the nearest neighbours are listed, so longer bonds may be left out.", "A shallow level's depth isn't the hybrid's own, since the model takes its mass and permittivity from the study in r²SCAN.", "The remaining notes are on the crystal's structure and ground state.", "Without spin–orbit coupling, the gap in r²SCAN+rVV10 of a compound of Pb, Bi or Po can be far wider than the real one, as it is in PbTe and Bi₂Te₃.", "With spin–orbit coupling a gap in r²SCAN+rVV10 is usually too narrow, so it needn't be nearer the real one than the gap without."], "caution": "Some of these results are doubtful; see the notes after them.", "values": {"host_band_gap_eV": 0.59, "stable_charges": [2, 1, 0], "further_charges_may_be_stable": true, "transition_levels": [{"charges": "+2/+1", "above_valence_band_eV": 0.56, "below_conduction_band_eV": 0.03, "kind": "shallow donor"}, {"charges": "+1/0", "above_valence_band_eV": 0.59, "below_conduction_band_eV": 0.0, "kind": "shallow donor"}]}, "structure": {"cell": {"a": 4.756, "c": 15.643}, "sites": [["Ba", "1a", 0, 0, 0], ["Mg", "1b", 0, 0, 0.5], ["Mg", "2d", "1/3", "2/3", 0.2048], ["Mg", "2d", "1/3", "2/3", 0.67], ["Bi", "2d", "1/3", "2/3", 0.3962], ["Bi", "2d", "1/3", "2/3", 0.8581]], "relaxed_in": "r²SCAN+rVV10", "starting_structure": "a calculated one, made by putting other elements into a structure from the Materials Project or the Crystallography Open Database and relaxing it with the learned potential PET-OMat"}, "ground_state": {"method": "r²SCAN+rVV10", "program": "our DFT code", "energy_above_hull_meV_per_atom": 7, "magnetic_order": "none"}, "notes_on_the_results": {"notes": ["VASP then ran HSE06 on two of the defect's structures and on the perfect cell, with the atoms held. Those are the states that were stable in r²SCAN or might become so, and the hybrid hasn't tested any other charge. The valence-band top is the perfect cell's highest level, moved by r²SCAN's step from its k-point to the true top, and the gap of 0.6 eV is HSE06's by our DFT code. Spin–orbit coupling is left out, and may narrow that gap by up to about 1 eV.", "As the Fermi level rises through the gap, the defect's charge goes from +2 to +1, then 0. (+2/+1) is shallow: no deeper state of its electron was found, and a hydrogen-like model with a calculated band mass of 0.3 free-electron masses binds it by roughly 0.029 eV. (+1/0) is shallow: no deeper state of its electron was found, and a hydrogen-like model with a calculated band mass of 0.3 free-electron masses binds it by under 0.01 eV. No negative state was found to be stable in the gap.", "Counting from the valence-band top, the study from r²SCAN+rVV10's energies, in the same gap, has (+2/+1) shallow, about 0.029 eV from the conduction-band bottom by a hydrogen-like model; (+1/0) shallow, under 0.01 eV from the conduction-band bottom by a hydrogen-like model.", "At a charge of +2, it has 7 Mg at 3.22 to 3.84 Å, 6 Bi at 3.40 to 3.45 Å and 1 Ba at 4.29 Å.", "No run was made at a negative charge, since the search stops where PBEsol shows no level of the defect's own for more electrons, so such a state isn't ruled out."], "on_the_method": {"known_error": "This sort of defect wasn't checked systematically, but donors' levels deeper than 0.1 eV were 0.3 eV from measured ones on average, and anion vacancies' 0.5 eV."}}, "run_times": {"this_property": ["Our DFT code, r²SCAN single point, 2 runs (10 atoms): 6 s (36 k-points) and 8 s (144 k-points) on 4 vCPUs (AMD EPYC).", "Our DFT code, r²SCAN single point with band energies (10 atoms, 98 k-points, bands at 76 k-points): 11 s on 16 vCPUs (AMD EPYC).", "Our DFT code, r²SCAN single point with band energies, 3 runs (10 atoms, 98 k-points): from 8 s (bands at 5 k-points) to 12 s (bands at 26 k-points) on 4 vCPUs (AMD EPYC), summing to 31 s.", "Our DFT code, HSE06 single point with band energies (10 atoms, 72 k-points, bands at 1 k-point): 69 s on 16 vCPUs (AMD EPYC).", "Our DFT code, r²SCAN single point with band energies (10 atoms, 72 k-points, bands at 4 k-points): 5 s on 4 vCPUs (AMD EPYC).", "Our DFT code, r²SCAN DFPT Γ-point phonons, permittivity and Born charges with their ground state (10 atoms, 144 k-points, 1,125-point k-mesh for the density and further k-points of its own for the field's response): 2.6 min on 16 vCPUs (AMD EPYC).", "pydefect, finite-size charge corrections, 8 runs: 2 s each on 4 vCPUs, summing to 16 s.", "Its runs, timed or not, include those on the perfect crystal, and the semilocal search for the defect's structures."]}}